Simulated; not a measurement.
{"formula": "Pt5TlAs", "space_group": "P4/mmm", "property": "orbital make-up of the electronic states", "method": {"name": "r²SCAN, with Löwdin's projections of the states", "program": "our DFT code", "known_error": "In our tests on 61 crystals, our DFT code and VASP agreed within 0.05 eV on a centre and 1 point on a share nine times in ten, but another choice of orbitals often changes a share by 10 to 60% of itself, and typically moves a centre by 0.1 eV, or by 0.3 for an early metal's d and 0.7 for a metal's p."}, "notes": ["Our DFT code projects the states on free atoms' orbitals, made orthogonal by Löwdin's method, and our own script averages over energy, so counts and shares are approximate.", "A shell's centre is the mean energy of the middle 80% of its filled states, over all its element's atoms, and its marks are the means around their 10% and 90% points. Its count includes its share of the bonds, so a formally empty shell has one too.", "Energies are from the Fermi level, and states are counted down to −12 eV, or −17 for Tl 6s, Tl 6p, As 4s and As 4p. A shell may have gaps between its marks, so its centre is a mean and needn't be a level. Weight in a distant band can pull a mark far out, and the centre too.", "Densities of states are of both spins, and are converged to about 5%, except beside narrow peaks and in dips. Those at the Fermi level are averaged over about 0.1 eV, so beside a steep edge they take in its tail.", "The rest of the states lies in shells that aren't named, such as most elements' outer s, or in no orbital, as between the atoms. Most metals' empty p shells aren't projected on, so their neighbours' counts and shares take in part of that weight.", "These states are calculated without spin–orbit coupling, which would split Pt 5d and Tl 6p."], "values": {"filled_shells": {"Pt 5d": {"electrons_per_atom": 9.0, "centre_eV": -3.33, "lower_mark_eV": -5.8, "upper_mark_eV": -1.3}, "Tl 6s": {"electrons_per_atom": 1.3, "centre_eV": -7.72, "lower_mark_eV": -9.7, "upper_mark_eV": -1.4}, "Tl 6p": {"electrons_per_atom": 2.1, "centre_eV": -4.7, "lower_mark_eV": -7.8, "upper_mark_eV": -1.8}, "As 4s": {"electrons_per_atom": 1.6, "centre_eV": -13.22, "lower_mark_eV": -14.0, "upper_mark_eV": -6.4}, "As 4p": {"electrons_per_atom": 3.4, "centre_eV": -5.97, "lower_mark_eV": -7.8, "upper_mark_eV": -1.6}}, "states_at_the_fermi_level_per_eV_per_atom": 0.17, "mean_states_per_eV_per_atom_in_ranges_from_the_fermi_level": {"−1.5 to 0 eV": 0.63, "−0.3 to 0 eV": 0.15, "0 to 0.3 eV": 0.21, "0 to 1.5 eV": 0.41}, "shares_at_the_fermi_level_percent": {"Pt 5d": 67, "Tl 6p": 10, "As 4p": 7, "Tl 6s": 4, "As 4s": 3, "the rest": 9}, "states_at_the_fermi_level_per_eV_per_atom_of_its_element": {"Pt 5d": 0.15, "Tl 6s": 0.046, "Tl 6p": 0.11, "As 4s": 0.034, "As 4p": 0.085}}, "structure": {"cell": {"a": 4.035, "c": 7.202}, "sites": [["Pt", "1a", 0, 0, 0], ["Pt", "4i", 0, 0.5, 0.2912], ["Tl", "1c", 0.5, 0.5, 0], ["As", "1b", 0, 0, 0.5]], "relaxed_in": "r²SCAN", "starting_structure": "a calculated one from the Materials Project"}, "ground_state": {"method": "r²SCAN", "program": "our DFT code", "energy_above_hull_meV_per_atom": 35, "magnetic_order": "none"}, "notes_on_the_results": {"notes": ["Within 1.5 eV of the Fermi level the density of states, per eV and atom and averaged over about 0.1 eV, is highest (1.10) at −1.10 eV. Within 1.5 eV of the Fermi level it is lowest (0.15) at −0.10 eV."]}, "run_times": {"this_property": ["Our DFT code, r²SCAN single point with density of states (7 atoms, 405 k-points, 2,304-point k-mesh for the density of states): 31 s on 4 vCPUs (AMD EPYC)."]}}